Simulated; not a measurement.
{"formula": "Sr3Au4Zn7", "space_group": "C2/m", "property": "electric field gradients and quadrupole couplings", "method": {"name": "r²SCAN", "program": "dft", "known_error": "These runs use's own PAW data, which differ from the ground state's."}, "notes": ["The gradients are for atoms at rest. Vzz is the tensor's principal value of largest size. A coupling is the size of eQVzz/h, for the isotope's tabulated quadrupole moment Q (Stone, IAEA, INDC(NDS)-0833, 2021). A site's number counts its element's sites in the structure's order.", "Spin–orbit coupling is left out, which can move the gradients at and beside Au. In our tests it moved some heavy elements' by next to nothing, and Bi's in Bi₂Se₃ by over half."], "caution": "Some of these results are doubtful; see the notes after them.", "structure": {"cell": {"a": 16.373, "b": 4.39, "c": 9.438, "beta": 121.21}, "sites": [["Sr", "2a", 0, 0, 0], ["Sr", "4i", 0.2937, 0, 0.3186], ["Au", "4i", 0.125, 0, 0.8305], ["Au", "4i", 0.3607, 0, 0.7345], ["Zn", "2c", 0, 0, 0.5], ["Zn", "4i", 0.1082, 0, 0.3859], ["Zn", "4i", 0.3221, 0, 0.9843], ["Zn", "4i", 0.4916, 0, 0.3162]], "relaxed_in": "r²SCAN", "starting_structure": "a calculated one from the Alexandria database"}, "values": {"sites": {"Sr1": {"Vzz_1e21_V_per_m2": -3.17, "asymmetry": 0.35, "isotope": "87Sr", "quadrupole_coupling_size_MHz": 23.4, "highest_NQR_line_MHz": 3.86}, "Sr2": {"Vzz_1e21_V_per_m2": 2.49, "asymmetry": 0.12, "isotope": "87Sr", "quadrupole_coupling_size_MHz": 18.4, "highest_NQR_line_MHz": 3.06}, "Au1": {"Vzz_1e21_V_per_m2": 26.8, "asymmetry": 0.04, "Vzz_axis": "at 76° to its shortest bond (to Zn)", "isotope": "197Au", "quadrupole_coupling_size_MHz": 354, "highest_NQR_line_MHz": 177}, "Au2": {"Vzz_1e21_V_per_m2": 31.5, "asymmetry": 0.7, "Vzz_axis": "at 87° to its shortest bond (to Zn)", "isotope": "197Au", "quadrupole_coupling_size_MHz": 416, "highest_NQR_line_MHz": 224}, "Zn1": {"Vzz_1e21_V_per_m2": 1.43, "asymmetry": 0.8, "isotope": "67Zn", "quadrupole_coupling_size_MHz": 4.21, "highest_NQR_line_MHz": 1.15}, "Zn2": {"Vzz_1e21_V_per_m2": 8.01, "asymmetry": 0.05, "isotope": "67Zn", "quadrupole_coupling_size_MHz": 23.6, "highest_NQR_line_MHz": 7.09}, "Zn3": {"Vzz_1e21_V_per_m2": -2.52, "asymmetry": 0.95, "isotope": "67Zn", "quadrupole_coupling_size_MHz": 7.44, "highest_NQR_line_MHz": 1.98}, "Zn4": {"Vzz_1e21_V_per_m2": 3.22, "asymmetry": 0.25, "isotope": "67Zn", "quadrupole_coupling_size_MHz": 9.51, "highest_NQR_line_MHz": 2.82}}}, "ground_state": {"method": "r²SCAN", "program": "dft", "energy_above_hull_meV_per_atom": 31, "magnetic_order": "none"}, "notes_on_the_results": {"notes": ["By Löwdin's projections in the DFT code, Au1's d orbitals hold 9.75 electrons, and dxy + dx²−y² − (dxz + dyz)/2 − dz² is −0.01, with z along the axis of Vzz; Au2's d orbitals hold 9.72 electrons, and dxy + dx²−y² − (dxz + dyz)/2 − dz² is −0.02, with z along the axis of Vzz. These counts move charge from anions to cations, so they compare only between sites with like neighbours, and to about 0.03 electron. A positive imbalance makes Vzz more positive, but uneven p orbitals, which aren't counted, often outweigh it.", "The gradient at Au1 and Au2 is less sure than the known error says. Those of linear gold(I) were 11 to 38% too small, and those of square-planar gold(III) up to 1.9 mm/s off, most of all where the measured one is near zero.", "At Sr1, Sr2, Zn1, Zn2, Zn3 and Zn4, a coarser mesh of k-points may change the gradient by up to a quarter, or by 0.04 × 10²¹ V/m² where it is small.", "Where the asymmetry is near 1, Vzz's sign and axis say little."]}, "run_times": {"this_property": ["r²SCAN single point with electric field gradients (14 atoms, 675 k-points): 22 s on 16 vCPUs (Intel Xeon).", "r²SCAN single point with electric field gradients on a coarser k-mesh as a check (14 atoms, 324 k-points): 2.3 min on 4 vCPUs (Intel Xeon).", "r²SCAN single point (14 atoms, 324 k-points): 29 s on 16 vCPUs (AMD EPYC).", "Together these used 23 vCPU-minutes."]}}